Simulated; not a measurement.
{"material": "amorphous Hf₇₄Mg₁₉Al₇ oxynitride with 48% N", "nominal_atomic_percent": {"Al": 2.88, "Hf": 30.43, "Mg": 7.81, "N": 28.26, "O": 30.61}, "how_its_cells_were_made": "The learned potential PET-MAD-S 1.6 cooled 6 melts of about 101 atoms (starting temperature 4400 to 4500 K) at 98 to 290 K/ps, with its pressure corrected to DFT's, to 45% of their starting temperature, and then to 300 K in a few ps. VASP, in r²SCAN+rVV10 without spin, then relaxed each glass's atoms and volume at 0 K. Springs kept the hot anions from pairing. So fast a quench leaves more disorder than a real glass has, and the composition may really crystallise or unmix.", "cell": "Number 3 of 6. One cell's values scatter about the glass's.", "atoms_in_the_cell": {"Al": 3, "Hf": 31, "Mg": 8, "N": 29, "O": 31}, "structure": {"method": "A learned potential's quench, last relaxed in r²SCAN+rVV10 by our DFT code.", "cubic_cell_side_angstrom": 10.944, "positions_angstrom": {"Al": [[2.03, 0.89, 0.65], [8.53, 10.73, 7.81], [10.59, 7.67, 1.03]], "Hf": [[5.29, 0.12, 7.49], [6.82, 8.84, 2.23], [6.53, 3.13, 1.72], [4.75, 6.62, 6.93], [10.42, 5.11, 10.63], [4.38, 4.05, 4.62], [7.86, 7.28, 7.36], [7.42, 5.81, 10.08], [2.38, 6.5, 3.39], [6.97, 10.89, 10.56], [2.83, 4.22, 7.56], [10.12, 7.97, 9.34], [1.04, 4.18, 5.23], [7.08, 6.56, 4.51], [3.6, 9.24, 1.67], [0.9, 2.17, 8.66], [8.48, 5.65, 1.99], [10.15, 7.02, 4.32], [2.08, 9.88, 9.06], [10.82, 2.88, 2.26], [8.51, 2.59, 10.25], [4.57, 2.54, 10.08], [4.49, 9.03, 4.69], [5.02, 5.8, 1.73], [9.69, 4.51, 7.51], [8.28, 3.43, 4.63], [5.76, 0.82, 3.94], [8.89, 0.46, 2.6], [5.32, 8.24, 9.99], [6.52, 3.39, 7.27], [1.7, 7.19, 6.66]], "Mg": [[10.18, 0.05, 10.72], [2.58, 6.87, 10.27], [10.61, 1.1, 5.43], [3.45, 3.12, 1.83], [8.05, 9.75, 5.42], [10.39, 9.02, 6.62], [1.04, 9.55, 3.37], [2.83, 1.1, 6.25]], "N": [[2.9, 8.56, 3.58], [3.51, 4.86, 2.96], [8.76, 7.86, 5.58], [10.36, 4.67, 1.6], [10.42, 2.91, 4.35], [8.59, 0.63, 9.43], [9.67, 1.65, 1.08], [4.57, 0.08, 5.48], [7.92, 4.25, 0.48], [9.2, 6.16, 8.67], [9.14, 6.74, 0.22], [2.72, 2.99, 9.14], [1.12, 0.52, 10.02], [2.7, 5.76, 5.52], [5.03, 10.16, 2.93], [6.63, 4.93, 2.92], [7.65, 2.01, 3.23], [3.34, 8.74, 10.22], [5.53, 1.93, 8.27], [0.8, 8.49, 8.15], [4.87, 4.08, 0.55], [8.31, 7.52, 2.91], [2.87, 3.08, 5.65], [6.1, 6.89, 8.56], [8.77, 8.92, 8.27], [6.54, 1.79, 0.13], [6.28, 6.96, 0.49], [0.77, 3.94, 7.29], [10.25, 3.4, 9.39]], "O": [[7.69, 5.35, 6.37], [8.6, 2.94, 6.59], [3.5, 8.22, 6.5], [5.33, 5.73, 5.21], [5.6, 7.59, 3.34], [2.86, 6.22, 8.29], [6.2, 2.97, 5.3], [8.91, 5.31, 4.07], [1.67, 2.34, 1.65], [6.13, 7.98, 5.97], [7.57, 3.98, 8.89], [9.58, 10.72, 6.37], [8.14, 10.16, 1.14], [0.69, 5.56, 3.74], [5.98, 9.9, 9.04], [0.3, 7.83, 2.62], [0.75, 6.67, 10.76], [2.0, 10.41, 1.71], [7.45, 10.29, 3.71], [0.66, 8.3, 5.23], [3.34, 7.07, 1.4], [4.88, 4.56, 7.44], [7.12, 10.86, 6.73], [10.77, 5.89, 6.12], [3.72, 1.27, 0.36], [5.64, 9.52, 0.61], [3.29, 10.89, 7.91], [10.52, 10.93, 3.65], [4.85, 2.41, 3.05], [0.97, 1.12, 6.93], [10.55, 9.11, 0.04]]}}, "density": {"method": "The volume that VASP's r²SCAN+rVV10 gave after the learned potential's quench.", "known_error": "It was 4% from the measured density (root mean square) in 45 oxide glasses and dense films.", "g_per_cm3": 8.5}, "thermal_conductivity": {"method": "Calculated by the harmonic theory of Allen and Feldman, in r²SCAN+rVV10 without spin, by our plane-wave PAW DFT code. That relaxed the cell's atoms again at its volume, to 0.003 eV/Å, and found its force constants by perturbation theory, at 500 eV and Γ. They were interpolated to 4×4×4 wavevectors, with the long-ranged forces of the Born charges. A mode's diffusivity sums its couplings to the others by the heat flux, and we gave that sum's delta function a Gaussian's standard deviation of 1.2 meV, which is four spacings of the lower half of the modes. The modes have Bose–Einstein statistics, and the structure is frozen at every temperature. Anharmonicity, the long free paths of sound waves, any electrons' heat and a film's interfaces are left out.", "known_error": "It usually reads low, and it failed its check on films. For about 55 bulk oxide glasses at room temperature, it gave a median 0.8 of the measured value, and 0.65 to 1.1 for eight in ten. About a quarter of those were measured as diffusivities, which we multiplied by our own heat capacities. For 19 oxide and nitride films the median was 0.8 too, but that range was 0.5 to 1.6, and it predicted the changes between one laboratory's films no better than assuming none. In–Zn and In–Ga–Zn oxides read 0.45 to 0.75, and no oxide of Hf or Zr could be checked. Other temperatures are nearly unchecked, and the cold values can be much lower still, as Si₃N₄'s was at 100 K.", "cautions": ["Some of these results are doubtful; see the notes after them."], "at_300_k_w_per_m_k": 0.748, "along_x_y_and_z_at_300_k_w_per_m_k": [0.741, 0.693, 0.81], "by_temperature_w_per_m_k": {"100 K": 0.368, "150 K": 0.503, "200 K": 0.61, "250 K": 0.69, "300 K": 0.748, "400 K": 0.822, "500 K": 0.864, "600 K": 0.889}, "notes_on_the_results": {"cautions": ["In this cell, the Bragg reflections are near or over our limit for a glass, so there may be some crystalline order."]}}, "dielectric_response": {"method": "Perturbation theory in r²SCAN+rVV10 by our DFT code, on a shifted 2×2×2 mesh, with the ions' part from the harmonic modes at Γ. One soft mode can dominate that part in a cell.", "known_error": "These weren't themselves checked against measurements. In 356 oxide cells both constants were a median 2% above those of a method in VASP, whose static constant erred by about 25% against measured oxides. That one was 1.6 to 1.8 times too high for five of nine films with much La or Zr, and only 0.4 to 0.6 of the four highest measured constants, those of Nb₂O₅, SrTa₂O₆, LaLuO₃ and a bismuth borate.", "electronic_dielectric_constant": 5.34, "static_dielectric_constant": 22.2, "mean_born_charges_e": {"Al": 3.03, "Hf": 4.53, "Mg": 2.17, "N": -3.13, "O": -2.46}}, "notes_on_the_results": {"remarks": ["1 of the 6 melts showed Bragg peaks at first, and ended amorphous only when cooled again, faster."]}, "run_times": ["r²SCAN+rVV10 relaxation, perturbation theory with a field and Allen–Feldman sums in our DFT code (102 atoms): 1,023 s on 16 vCPUs (AMD EPYC)."]}